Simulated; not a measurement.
{"formula": "KAu3SeS", "space_group": "P3m1", "property": "effective masses", "method": {"name": "r²SCAN+rVV10 without spin–orbit coupling or phonons, as the bare bands' conductivity masses, averaged over each edge's carriers at 300 K", "program": "The DFT code and BoltzTraP2 26.3.1", "known_error": "In our tests against HSE06 with spin–orbit coupling, r²SCAN's mean masses were 8% off for the electrons of 12 semiconductors and 13% off for the holes of nine, which were mostly too light."}, "notes": ["A carrier's mass is the harmonic mean over directions.", "The distance to the next band is the least at one k-point, among the states within 0.1 eV of the edge.", "Spin–orbit coupling on its heavy atoms can change the masses markedly.", "Spin–orbit coupling splits a degenerate valence top, and can make the holes' density-of-states mass lighter.", "Coordinates of k are in the reciprocal axes of the conventional cell.", "The remaining notes are on the crystal's structure and ground state.", "The gap in r²SCAN+rVV10 is typically 20 to 30% too narrow, by our tests.", "With spin–orbit coupling a gap in r²SCAN+rVV10 is usually too narrow, so it needn't be nearer the real one than the gap without."], "structure": {"cell": {"a": 5.944, "c": 5.127}, "sites": [["K", "1a", 0, 0, 0], ["Au", "3d", 0.5003, 0.4997, 0.4863], ["Se", "1b", "1/3", "2/3", 0.8313], ["S", "1c", "2/3", "1/3", 0.1722]], "relaxed_in": "r²SCAN+rVV10", "starting_structure": "a calculated one from the Open Quantum Materials Database"}, "values": {"electron_mass_mₑ": 0.44, "electron_masses_by_direction_mₑ": {"in the ab plane": 0.34, "along c": 0.99}, "electron_density_of_states_mass_mₑ": 0.67, "effective_density_of_conduction_states_at_300_K_per_cm3": 1.4e+19, "conduction_bottom_at": "near k = (0, 0, 0.09)", "distance_to_the_next_conduction_band_eV": 1.24, "hole_mass_mₑ": 0.46, "hole_masses_by_direction_mₑ": {"in the ab plane": 0.36, "along c": 0.93}, "hole_density_of_states_mass_mₑ": 0.92, "effective_density_of_valence_states_at_300_K_per_cm3": 2.2e+19, "valence_top_at": "A", "distance_to_the_next_valence_band_eV": 0.0}, "ground_state": {"method": "r²SCAN+rVV10", "program": "dft", "energy_above_hull_meV_per_atom": 42, "magnetic_order": "none"}, "notes_on_the_results": {"notes": ["Two bands meet at the valence top, to within 5 meV."]}, "run_times": {"this_property": ["r²SCAN+rVV10 single point with band energies, 2 runs (6 atoms, 80 k-points): 12 s (bands at 157 k-points) and 21 s (bands at 51 k-points) on 4 vCPUs.", "r²SCAN+rVV10 single point with band energies, 4 runs (6 atoms, 80 k-points): from 6 s (bands at 190 k-points) to 14 s (bands at 320 k-points) on 16 vCPUs, summing to 35 s.", "BoltzTraP2, band interpolation and Boltzmann transport (6 atoms, 3 bands, 612 irreducible k-points): 35 s on 4 vCPUs (Intel Xeon).", "Together these used 14 vCPU-minutes."]}}